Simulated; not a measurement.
{"material": "I4₁md TaP(001) on Fm-3m HfB₁₂(100)", "family": "joints between two conductors", "design": {"substrate": "HfB12", "film": "TaP", "fit": 1}, "method": "One abrupt interface between two stoichiometric slabs in vacuum, at 0 K, with the film strained to the substrate. Indices are on the axes of each space group's standard setting. Each crystal was relaxed beforehand in r²SCAN+rVV10 in VASP. The learned potential PET-MAD ranked its faces and endings, and with D3 chose the arrangement, and but for magnetic metals and some other magnets set the film's thinning and inner displacements and each slab's far face, which DFT holds as they are. On earlier builds of our DFT code (PAW, 480 eV, dipole correction), r²SCAN+rVV10 first relaxed up to 6 Å on each side of the interface, and the same atoms of each slab alone, for up to three pairs of endings. The reported pair is the one that then had the highest work of separation less the cost of its two cuts, which is the potential's less what the bare slabs gain in DFT. The (001) of TaP is cut with its metal outermost. Wherever its bare slab's outer plane isn't yet wholly of P, the method starts that slab again with its outer bilayer slid and turned over, so that each Ta lies over an atom of P in the next bilayer, and each P over one of Ta. The film is then joined to the substrate again. PET-MAD, with D3, tries 48 placings of the two relaxed slabs as rigid bodies, and r²SCAN+rVV10 relaxes the best. That cell ends 1.05 J/m² above the first, so the first is reported. In the reported joined cell, TaP's outer plane is still wholly of Ta. The other bare slab is the search's own, and may not be its lowest.", "check_against_measurements": {"summary": "The works were compared with published values for 30 pairs. The 6 pairs of solid elements, whose values rest on estimated surface energies, were 0.27 J/m² off (root mean square), but the 24 of a metal on a carbide, nitride or boride, mostly measured as liquid drops and then raised by 28% (the median by which the solid metals' calculated surface energies exceed their liquids' measured surface tensions), were 1.3 J/m² too high on average, and their differences hardly beat predicting none (1.15 against 1.26 J/m²). The work functions of 41 faces, nearly all of elements, were 0.31 eV off, and 0.11 eV too low on average. Works between other compounds, and the distance, are unchecked. About a fifth of the library was added after this comparison: most of its magnets, ordered alloys and semimetals, every crystal of over 24 atoms, and those with Pr, Nd or a noble gas.", "properties": {"work of separation": {"bar": "missed, with an error in a change of 1.18 J/m², against a bar of 0.45 and 1.44 for predicting no change", "least_change_taken_as_resolved": "1.45 J/m²"}, "contact potential": {"bar": "missed, with an error in a change of 0.41 eV, against a bar of 0.30 and 0.82 for predicting no change", "least_change_taken_as_resolved": "0.45 eV"}}}, "warnings": ["Nothing tests how far the two crystals would react in time, or whether this interface could be grown. Other faces, endings or oxygen contents can give very different values."], "caution": "Some of these results are doubtful; see the notes after them.", "substrate": {"formula": "HfB12", "space_group": "Fm-3m", "lattice_lengths_A": [7.364, 7.364, 7.364], "face": "(100)", "cells_in_the_ending": 1, "outer_planes_before_relaxing": "B₄, B₄ at 1.2 Å, HfB₄ at 2.4 Å", "on_the_relaxed_bare_face": "each element's outermost atom lies at a depth of 0.0 Å for B and 2.6 Å for Hf", "bare_work_function_eV": 4.73}, "film": {"formula": "TaP", "space_group": "I4_1md", "lattice_lengths_A": [3.318, 3.318, 11.35], "face": "(001)", "cells_in_the_ending": 1, "outer_planes_before_relaxing": "Ta, P at 0.9 Å, Ta at 2.8 Å", "on_the_relaxed_bare_face": "each element's outermost atom lies at a depth of 0.0 Å for P and 0.9 Å for Ta", "note": "The lattice lengths are the unstrained crystal's, and the bare levels the strained film's.", "bare_work_function_eV": 4.43}, "fit": "5 cells of TaP(001) on 2 of HfB₁₂(100), with [120] along [001], in 54.2 Å² and 128 atoms; the film is strained by −0.7% and −0.7% in the plane and +0.9% along its normal", "values": {"work_of_separation_J_per_m2": 3.15, "shortest_distance_across_A": 2.15, "contact_potential_eV": -0.3}, "standard_errors": {"work_of_separation_J_per_m2": 0.08, "shortest_distance_across_A": 0.03, "contact_potential_eV": 0.37}, "definitions": {"work_of_separation_J_per_m2": "The energy to part the interface into two relaxed slabs, with the film still strained.", "shortest_distance_across_A": "The shortest distance between an atom of the substrate and one of the film.", "contact_potential_eV": "The film's work function less the substrate's, on the bare faces that join.", "standard_errors": "Rough allowances for tied endings, a field in a slab, charge in r²SCAN's bands or a semimetal's gap on the k-mesh. They aren't statistical, and leave out the method's own error."}, "search": ["the learned potential PET-MAD, with D3's dispersion, relaxed 32 placings of 2 pairs of endings, and has a work of separation of 4.89 J/m² for this one, against its own bare slabs", "HfB₁₂ ends, before relaxing and in one cell of its face, in B₄, B₄ at 1.2 Å, HfB₄ at 2.4 Å", "TaP ends, before relaxing and in one cell of its face, in Ta, P at 0.9 Å, Ta at 2.8 Å"], "other_endings": ["ranked 0.09 J/m² behind, before the first pair was started again, was the pair with HfB₁₂ ending in HfB₄, B₄ at 1.3 Å, B₄ at 2.4 Å", "only the first pair of endings was started again, so the others' values aren't given", "another pair of endings tied with the first, in that ranking or in the potential's alone"], "bonding": "shortest distance across 2.15 Å (Ta–B, the film's atom first); contacts within 1.17 times their covalent radii and 0.7 Å of both atoms' shortest: Ta–B 36.9 per nm² at 2.15–2.89 Å", "structure": {"cell_A": [[5.207, 5.207, 0.0], [-5.207, 5.207, 0.0], [0.0, 0.0, 38.4]], "symbols": "Hf B B B B B B B B B B B B Hf B B B B B B B B B B B B Hf B B B B B B B B B B B B Hf B B B B B B B B B B B B Hf B B B B B B B B B B B B Hf B B B B B B B B B B B B P Ta P Ta P Ta P Ta P Ta P Ta P Ta P Ta P Ta P Ta P Ta P Ta P Ta P Ta P Ta P Ta P Ta P Ta P Ta P Ta P Ta P Ta P Ta P Ta P Ta", "substrate_atoms": 78, "positions_from_the_learned_potential_A": [[-2.52, 7.73, 7.79], [-1.52, 5.48, 7.25], [-3.14, 5.27, 7.52], [-0.06, 8.35, 7.52], [-0.27, 1.52, 7.25], [-4.28, 6.09, 8.49], [-0.88, 9.49, 8.49], [1.0, 4.2, 8.4], [-0.82, 6.03, 8.75], [-3.48, 6.89, 9.8], [-1.68, 8.69, 9.8], [1.74, 3.47, 9.76], [-1.69, 6.9, 9.91], [-0.0, 0.0, 11.1], [0.86, 2.62, 11.06], [-0.82, 7.85, 11.09], [-2.64, 6.02, 11.09], [2.59, 4.35, 11.06], [-1.72, 8.69, 12.33], [1.72, 1.72, 12.33], [-1.72, 6.93, 12.33], [1.72, 3.49, 12.33], [4.32, 4.33, 13.53], [-4.32, 6.09, 13.54], [-0.88, 6.1, 13.52], [0.89, 4.3, 13.53], [2.6, 2.61, 14.55], [-1.76, 5.29, 14.77], [-3.43, 5.14, 14.75], [0.01, 3.45, 14.81], [-0.04, 1.77, 14.79], [-4.14, 6.18, 15.91], [4.13, 4.24, 15.92], [0.61, 4.48, 16.24], [-0.62, 5.93, 16.24], [-3.1, 7.04, 16.91], [3.09, 3.37, 16.92], [1.45, 3.47, 17.29], [-1.46, 6.94, 17.29], [-2.52, 2.52, 7.79], [3.69, 5.48, 7.25], [2.06, 5.27, 7.52], [-0.06, 3.14, 7.52], [-0.27, 6.72, 7.25], [0.92, 6.09, 8.49], [-0.88, 4.28, 8.49], [1.0, 9.41, 8.4], [-0.82, 0.82, 8.75], [1.73, 6.89, 9.8], [-1.68, 3.48, 9.8], [-3.47, 3.47, 9.76], [-1.69, 1.69, 9.91], [-0.0, 5.21, 11.1], [0.86, 7.82, 11.06], [-0.82, 2.64, 11.09], [2.57, 6.02, 11.09], [-2.62, 4.35, 11.06], [-1.72, 3.49, 12.33], [1.72, 6.93, 12.33], [3.49, 6.93, 12.33], [1.72, 8.69, 12.33], [-0.88, 4.33, 13.54], [0.88, 6.09, 13.54], [-0.89, 0.9, 13.52], [0.89, 9.51, 13.53], [2.59, 7.82, 14.58], [3.43, 5.28, 14.75], [1.76, 5.13, 14.77], [0.01, 8.64, 14.79], [-0.03, 6.96, 14.81], [1.07, 6.16, 15.96], [-1.07, 4.25, 15.96], [0.64, 9.72, 16.17], [-0.64, 0.7, 16.17], [2.12, 7.04, 16.98], [-2.13, 3.38, 16.98], [1.39, 8.55, 17.12], [-1.39, 1.87, 17.13], [-0.52, 8.83, 31.15], [3.65, 5.7, 30.21], [0.0, 10.4, 28.27], [3.13, 4.15, 27.29], [3.64, 5.71, 25.41], [-0.52, 8.84, 24.45], [3.12, 4.15, 22.55], [-0.0, 10.4, 21.63], [-0.44, 8.87, 19.72], [0.49, 6.83, 18.61], [2.6, 7.79, 31.15], [-3.64, 4.66, 30.21], [-2.08, 4.15, 28.27], [1.04, 8.32, 27.29], [-3.65, 4.67, 25.41], [2.6, 7.8, 24.45], [1.04, 8.33, 22.57], [-2.07, 4.15, 21.63], [2.6, 7.8, 19.76], [3.55, 5.67, 18.76], [-1.56, 5.71, 31.15], [-2.6, 7.79, 30.21], [-1.04, 7.28, 28.27], [-3.12, 6.23, 27.29], [-2.61, 7.8, 25.41], [-1.56, 5.71, 24.45], [-3.12, 6.24, 22.55], [-1.02, 7.27, 21.62], [-1.49, 5.65, 19.72], [-0.49, 3.58, 18.62], [1.56, 4.67, 31.15], [0.52, 6.75, 30.21], [2.08, 6.23, 28.27], [0.0, 5.19, 27.29], [0.52, 6.76, 25.41], [1.56, 4.67, 24.45], [-0.0, 5.2, 22.57], [2.06, 6.25, 21.63], [1.48, 4.75, 19.72], [-2.61, 7.8, 19.03], [0.52, 1.54, 31.15], [-0.52, 3.62, 30.21], [1.04, 3.11, 28.27], [-1.04, 2.07, 27.29], [-0.52, 3.63, 25.41], [0.52, 1.55, 24.45], [-1.04, 2.07, 22.57], [1.02, 3.12, 21.62], [0.44, 1.53, 19.72], [-3.56, 4.73, 18.76]], "relaxed_positions_A": [[-2.52, 7.73, 7.79], [-1.52, 5.48, 7.25], [-3.14, 5.27, 7.52], [-0.06, 8.35, 7.52], [-0.27, 1.52, 7.25], [-4.28, 6.09, 8.49], [-0.88, 9.49, 8.49], [1.0, 4.2, 8.4], [-0.82, 6.03, 8.75], [-3.48, 6.89, 9.8], [-1.68, 8.69, 9.8], [1.74, 3.47, 9.76], [-1.69, 6.9, 9.91], [-0.0, 0.0, 11.1], [0.86, 2.62, 11.06], [-0.82, 7.85, 11.09], [-2.64, 6.02, 11.09], [2.59, 4.35, 11.06], [-1.72, 8.69, 12.33], [1.72, 1.72, 12.33], [-1.72, 6.93, 12.33], [1.72, 3.49, 12.33], [4.34, 4.35, 13.51], [-4.35, 6.07, 13.51], [-0.89, 6.12, 13.53], [0.89, 4.29, 13.53], [2.6, 2.61, 14.5], [-1.77, 5.28, 14.75], [-3.43, 5.16, 14.74], [0.01, 3.45, 14.79], [-0.02, 1.78, 14.79], [-4.14, 6.19, 15.91], [4.14, 4.23, 15.91], [0.63, 4.5, 16.23], [-0.64, 5.92, 16.22], [-3.1, 7.08, 16.91], [3.11, 3.33, 16.91], [1.48, 3.5, 17.29], [-1.47, 6.91, 17.3], [-2.52, 2.52, 7.79], [3.69, 5.48, 7.25], [2.06, 5.27, 7.52], [-0.06, 3.14, 7.52], [-0.27, 6.72, 7.25], [0.92, 6.09, 8.49], [-0.88, 4.28, 8.49], [1.0, 9.41, 8.4], [-0.82, 0.82, 8.75], [1.73, 6.89, 9.8], [-1.68, 3.48, 9.8], [-3.47, 3.47, 9.76], [-1.69, 1.69, 9.91], [-0.0, 5.21, 11.1], [0.86, 7.82, 11.06], [-0.82, 2.64, 11.09], [2.57, 6.02, 11.09], [-2.62, 4.35, 11.06], [-1.72, 3.49, 12.33], [1.72, 6.93, 12.33], [3.49, 6.93, 12.33], [1.72, 8.69, 12.33], [-0.87, 4.35, 13.51], [0.87, 6.07, 13.51], [-0.9, 0.92, 13.54], [0.9, 9.5, 13.54], [2.6, 7.83, 14.57], [3.42, 5.26, 14.74], [1.76, 5.14, 14.74], [0.02, 8.64, 14.78], [-0.02, 6.97, 14.79], [1.07, 6.17, 15.94], [-1.07, 4.25, 15.95], [0.65, 9.73, 16.18], [-0.65, 0.69, 16.18], [2.12, 7.03, 16.98], [-2.12, 3.38, 16.98], [1.39, 8.55, 17.14], [-1.39, 1.86, 17.14], [-0.52, 8.84, 31.25], [3.65, 5.71, 30.31], [0.01, 10.41, 28.37], [3.13, 4.16, 27.39], [3.65, 5.72, 25.51], [-0.52, 8.85, 24.55], [3.12, 4.16, 22.64], [0.0, 10.41, 21.7], [-0.46, 8.88, 19.79], [0.52, 6.86, 18.69], [2.61, 7.8, 31.25], [-3.64, 4.67, 30.31], [-2.08, 4.16, 28.37], [1.05, 8.33, 27.39], [-3.64, 4.68, 25.51], [2.6, 7.81, 24.55], [1.04, 8.33, 22.66], [-2.07, 4.16, 21.7], [2.61, 7.81, 19.82], [3.58, 5.7, 18.79], [-1.56, 5.72, 31.25], [-2.6, 7.8, 30.31], [-1.03, 7.29, 28.37], [-3.12, 6.24, 27.39], [-2.6, 7.81, 25.51], [-1.56, 5.72, 24.55], [-3.12, 6.25, 22.64], [-1.03, 7.28, 21.68], [-1.48, 5.66, 19.76], [-0.51, 3.55, 18.68], [1.57, 4.68, 31.25], [0.53, 6.76, 30.31], [2.09, 6.24, 28.37], [0.01, 5.2, 27.39], [0.52, 6.77, 25.51], [1.56, 4.68, 24.55], [0.0, 5.2, 22.66], [2.07, 6.25, 21.7], [1.49, 4.75, 19.76], [-2.6, 7.81, 19.04], [0.52, 1.55, 31.25], [-0.51, 3.63, 30.31], [1.05, 3.12, 28.37], [-1.03, 2.08, 27.39], [-0.52, 3.64, 25.51], [0.52, 1.56, 24.55], [-1.04, 2.08, 22.66], [1.03, 3.13, 21.68], [0.46, 1.52, 19.79], [-3.57, 4.71, 18.79]], "largest_force_eV_per_A": 0.067}, "notes_on_the_results": {"warnings": ["TaP has few states at its Fermi level, which its faces, strain or doping can therefore move, and it's calculated without spin–orbit coupling.", "Alone, the slab of TaP has rearranged, moving an atom of Ta by 2.0 Å. Its bare levels are that slab's, and the work is measured against it.", "The new slab is one more start, and not a search of the face's reconstructions, and the second joined cell is one more placing. A lower joined cell would have a higher work, and could have another line-up and dipole. The comparison with measurements had each search's own bare slabs and joined cell, so it doesn't test a work that is found this way.", "The pairs of endings were ranked before this one was started again, and another could come first if it were too. The standard errors don't allow for that."]}, "run_times": ["structure search with the learned potential PET-MAD and D3 (128 atoms): 308 s on 16 vCPUs (AMD EPYC).", "r²SCAN+rVV10 relaxation of a slab in our DFT code, 5 runs (50 to 128 atoms): 38 to 230 s each on 16 vCPUs (AMD EPYC).", "r²SCAN+rVV10 single point of a slab in our DFT code, 2 runs (128 atoms): 199 to 311 s each on 60 vCPUs (Intel Xeon).", "r²SCAN+rVV10 single point of a slab in our DFT code, 3 runs (50 to 78 atoms): 66 to 89 s each on 16 vCPUs (AMD EPYC).", "r²SCAN+rVV10 single point of a slab in our DFT code, 4 runs (50 to 128 atoms): 82 to 236 s each on 16 vCPUs (AMD EPYC, Intel Xeon).", "r²SCAN+rVV10 single point of a slab in our DFT code (78 atoms): 99 s on 8 vCPUs (Intel Xeon).", "r²SCAN+rVV10 relaxation of a slab in our DFT code, 2 runs (50 to 128 atoms): 122 to 260 s each on 8 vCPUs (AMD EPYC, Intel Xeon).", "search of a film's placings with the learned potential PET-MAD and D3 (128 atoms): 60 s on 16 vCPUs (AMD EPYC)."]}